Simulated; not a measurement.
{"step": "Ti(CH3CH(CH3)O)2N* + H* → Ti(CH3CH(CH3)O)N* + CH3CH(CH3)OH*", "face": "TiN(100)", "about": "Part of a network of reactions for the thermal atomic layer deposition of TiN on itself. The slab was cut from the crystal at rev-vdW-DF2's lattice (a = 4.230 Å), and is 6.4 Å thick, with its lowest 50% of atoms held and N and Ti outermost. In rev-vdW-DF2 it had the lowest surface energy of 6 endings with the film's own formula, of 6 low-index faces that aren't polar, each in its smallest cell. In rev-vdW-DF2's tests of this slab with Cl, CO and an adatom, a finer k-mesh than the energies' moved an energy of adsorption by up to 0.03 eV (1.4%), a wider cell (where the site was the same) by 0.010 eV (0.5%), and more held layers by 0.12 eV (6.2%), where the percentages are of those energies' mean size. Its low work function can bring the program's warning of density in the vacuum, but 7.5 Å more vacuum moved the energies of NH₃, NH₂ and Br by under 0.001 eV (0.1% of their binding). Vibrations are taken on a rigid slab, so by the reduced mass the stretch of a bond to one of its N, other than H's, can be a quarter or more too low.", "method": "Plane-wave PAW DFT in our DFT code. rev-vdW-DF2 made the structures and vibrations, from starts that learned potentials proposed, and r²SCAN+rVV10, optB88-vdW and RPBE are single points on those structures. optB88-vdW is close kin to rev-vdW-DF2, so their agreement shows little, and RPBE has no dispersion, so it binds large fragments too weakly. A star marks what is adsorbed. Each fragment is alone in its cell on a clean face, where a film that grows is crowded and rough. Energies are electronic, with no zero-point energy unless they say so. The slab is Ti60N60, with its lowest 60 atoms held, in a cell of 1.34 nm² by 25 Å, with a dipole correction. Its k-mesh is 2×2 shifted for structures and 2×2 shifted for energies, which are extrapolated from a Gaussian smearing of 0.2 eV. Each energy had a search for lower electronic states. rev-vdW-DF2's also tested for a magnet, and the other methods have spin only where it found one. Wavenumbers are with the slab held still, so by the reduced mass the stretch of a bond to one of its atoms is too low, by up to about half where that atom is much the lighter. Reactants and products are each at their lowest found, and apart, from runs that aren't among those timed here. Atoms count as bonded within 1.22 times the sum of their covalent radii plus 0.1 Å, and hollows of different stacking aren't told apart.", "search": "The learned potential PET-MAD began 36 scans and 80 guesses with the bonds half made, and refined the lowest. Another learned potential climbed from 32 copies of the lowest tops. DFT tried 1 of the lowest paths, and a lower one may exist. Moves between sites and conformers are taken to be faster than the step. One calculator jumped between all these structures, which is the likely cause of any warning on its trajectory's energy.", "known_errors": ["Against 15 barriers of small molecules on Ru, Rh, Ir and NiAl, derived from measurements (three are those of functionals that match molecular beams, one of them RPBE), the mean absolute error was 0.41 eV (46% of the mean size) in rev-vdW-DF2, 0.50 (55%) in r²SCAN+rVV10, 0.35 (39%) in optB88-vdW and 0.16 (18%) in RPBE. On average rev-vdW-DF2 put the 7 from the gas 0.56 eV (77%) too low, the 5 splittings on the surface 0.29 eV (31%) too low and the 3 recombinations 0.28 eV (22%) too high. In rev-vdW-DF2, 29 differences between them of over 0.2 eV (0.87 on average) were 58% off, and 86% had the right sign. So rev-vdW-DF2 missed our pass mark (0.2 eV and 25%, with differences under 50% off and 85% right in sign). RPBE met it. Trends between faces are barely tested. No measured case had a halogen, a precursor or a large ligand, or was on Mo or a silicide.", "In all 26 whole reactions that were checked against tabulated enthalpies (of metal halides, carbonyls and RuO₄), all four methods put the way from the gaseous precursor to the film too far uphill, by a mean 1.6 to 1.9 eV a molecule (47% to 57% of the mean size). Their spread doesn't show this error, and how it's shared among the steps is unknown.", "A random 162 steps were searched again on PET-MAD alone, about three times as hard and from another seed. In rev-vdW-DF2 its top was over 0.1 eV lower (about 14% of a typical barrier) in 24, and that much higher in 11. Only 10 of the lower ones were converged saddles that lead to the products, and those were at most 0.5 eV lower.", "As a test of the program alone, VASP made r²SCAN+rVV10 single points on the same structures for 1099 steps of smaller fragments without spin. Its barriers differed from our DFT code's by a mean 0.004 eV (0.6% of their mean size), and by at most 0.03."], "outcome": "The top is a saddle that was converged on DFT's forces, with a negative curvature along its mode. DFT relaxations from its two sides gave the structures before and after it. Those could stop at 0.05 eV/Å, so either may be a shelf and no true minimum. It's the highest point of a path of several stages, not all of which DFT followed.", "top_above_the_reactants_eV": {"rev-vdW-DF2": 1.85, "r²SCAN+rVV10": 2.06, "optB88-vdW": 1.94, "RPBE": 1.73, "range": "0.33 eV, 17% of their mean size (0.21 eV without RPBE)"}, "reaction_energy_eV": {"rev-vdW-DF2": 1.7, "r²SCAN+rVV10": 1.9, "optB88-vdW": 1.8, "RPBE": 1.46, "range": "0.44 eV, 26% of their mean size (0.20 eV without RPBE)", "signs": "agree"}, "rates": {"about": "By transition-state theory, at kT/h over the highest in free energy of the top and the two sides, with no tunnelling, diffusion or count of equivalent paths. Where two fragments meet, a constant is per site, and is to be multiplied by both coverages. The adsorbate's atoms vibrate harmonically on a rigid slab, with imaginary modes and those under 50 cm⁻¹ raised to that, which understates the entropy of what is loosely bound.", "°C": [200, 300, 400], "forward": {"rev-vdW-DF2_zero_point_change_to_the_top_eV": 0.14, "rev-vdW-DF2_prefactor_over_the_top_at_300_°C_per_s": "8.2e+12", "log10_rate_constant_per_s": {"rev-vdW-DF2": [-8.3, -4.6, -2.0], "r²SCAN+rVV10": [-10.6, -6.5, -3.6], "optB88-vdW": [-9.2, -5.4, -2.7], "RPBE": [-7.0, -3.6, -1.1], "range": [3.6, 2.9, 2.5], "range_without_RPBE": [2.3, 1.9, 1.6]}}, "backward": {"rev-vdW-DF2_zero_point_change_to_the_top_eV": -0.01, "rev-vdW-DF2_prefactor_over_the_top_at_300_°C_per_s": "1.2e+12", "log10_rate_constant_per_s": {"rev-vdW-DF2": [10.6, 10.8, 11.0], "r²SCAN+rVV10": [10.5, 10.8, 10.9], "optB88-vdW": [10.8, 11.0, 11.2], "RPBE": [9.3, 9.8, 10.1], "range": [1.5, 1.2, 1.1], "range_without_RPBE": [0.3, 0.2, 0.3]}}}, "in_rev-vdW-DF2": {"apart": {"Ti(CH3CH(CH3)O)2N*": "Ti to 1 N and 4 Ti; O to 1 Ti (×2); N to 1 Ti", "H*": "H to 1 Ti", "Ti(CH3CH(CH3)O)N*": "Ti to 1 N and 4 Ti; O to 1 Ti; N to 1 Ti", "CH3CH(CH3)OH*": "O to 1 Ti"}, "along_the_path": {"before": {"eV_against_the_top_on_the_structures_mesh": -0.56, "parting_Ti1–O12_Å": 2.1, "forming_O12–H25_Å": 1.03, "bonded": "Ti to 1 N and 4 Ti; O to 1 Ti (×2); N to 1 Ti"}, "top": {"eV_against_the_top_on_the_structures_mesh": 0.0, "parting_Ti1–O12_Å": 3.66, "forming_O12–H25_Å": 0.99, "bonded": "Ti to 1 N and 4 Ti; O to 1 Ti; N to 1 Ti"}, "after": {"eV_against_the_top_on_the_structures_mesh": -0.4, "parting_Ti1–O12_Å": 4.25, "forming_O12–H25_Å": 0.99, "bonded": "Ti to 1 N and 4 Ti; O to 1 Ti (×2); N to 1 Ti"}}, "at_the_top": {"bonds_to_the_slab_Å": {"Ti1–N(s)": [1.93], "Ti1–Ti(s)": [2.75, 2.78, 2.98, 3.25], "O23–Ti(s)": [2.21], "N24–Ti(s)": [1.84]}, "own_bonds_Å": {"C2–C6": 1.52, "C6–C8": 1.52, "C6–O12": 1.45, "C13–C17": 1.52, "C17–C19": 1.53, "Ti1–O23": 2.07, "C17–O23": 1.43, "Ti1–N24": 1.8}, "bader_charge_e": -0.61, "bader_charges_e": {"Ti1": 1.45, "C2": 0.02, "C6": 0.48, "C8": 0.01, "O12": -1.12, "C13": 0.02, "C17": 0.52, "C19": -0.06, "O23": -1.19, "N24": -1.28}, "work_function_eV": {"clean": 3.18, "with_it": 2.82}, "d_band_centre_of_the_bonded_atoms_when_clean_eV": 0.79, "largest_move_of_a_slab_atom_Å": 0.46, "wavenumbers_cm-1": "39i 43 46 53 65 74 82 115 124 143 183 188 191 213 236 253 274 281 327 351 364 389 427 480 508 520 595 676 734 799 807 885 905 907 916 921 925 1072 1095 1112 1125 1141 1143 1258 1290 1305 1323 1330 1349 1353 1354 1368 1422 1430 1431 1432 1439 1446 1455 1479 2729 2849 2917 2919 2924 2932 2934 2989 2999 3003 3004 3008 3008 3012 3354", "structure_Å": "Ti1 0.00 0.00 1.92; C2 4.01 3.19 4.06; H3 3.95 3.90 4.90; H4 4.26 2.20 4.47; H5 4.83 3.51 3.40; C6 2.69 3.14 3.30; H7 2.48 4.14 2.88; C8 1.52 2.69 4.15; H9 0.59 2.62 3.55; H10 1.72 1.71 4.60; H11 1.34 3.41 4.98; O12 2.83 2.30 2.13; C13 3.33 -1.30 3.98; H14 3.18 -0.38 4.57; H15 3.48 -2.13 4.69; H16 4.24 -1.19 3.38; C17 2.14 -1.56 3.08; H18 2.32 -2.51 2.52; C19 0.82 -1.70 3.84; H20 0.84 -2.52 4.57; H21 0.59 -0.77 4.40; H22 -0.02 -1.95 3.14; O23 2.00 -0.50 2.13; N24 -1.33 1.21 2.09; H25 2.79 1.34 2.35; Ti(s) 2.06 -0.84 -0.05; Ti(s) -1.01 -1.62 -0.10; Ti(s) -1.71 1.42 0.30; Ti(s) 1.29 2.18 -0.11; N(s) 0.15 0.27 0.01"}}, "notes": ["Whatever has over nine atoms other than H is in a wider cell than the rest. Each energy is taken against its own cell's clean slab."], "notes_on_the_results": {"doubts": ["The minimum just after the top lies 0.24 eV below the products apart, so the way back from there is that much higher."]}, "run_times": ["a search for a fragment's poses with the learned potential PET-MAD (144 atoms): 1,166 s on 16 vCPUs (AMD EPYC).", "a search for a step's saddles with the learned potential PET-MAD (145 atoms): 7,081 s on 16 vCPUs (Intel Xeon).", "rev-vdW-DF2 search for a saddle and its ends in our DFT code, with the learned potential PET-MAD choosing the steps (145 atoms): 1,185 s on 16 vCPUs (Intel Xeon).", "rev-vdW-DF2 relaxation of a slab in our DFT code (120 atoms): 53 s on 16 vCPUs (AMD EPYC).", "rev-vdW-DF2 single point on a slab in our DFT code, with a search for lower electronic states, 3 runs (120 to 145 atoms): 85 to 1,531 s each on 16 vCPUs (AMD EPYC, Intel Xeon).", "r²SCAN+rVV10 single point on a slab in our DFT code, with a search for lower electronic states, 2 runs (120 to 145 atoms): 297 to 509 s each on 16 vCPUs (Intel Xeon).", "optB88-vdW single point on a slab in our DFT code, with a search for lower electronic states, 2 runs (120 to 145 atoms): 63 to 65 s each on 16 vCPUs (AMD EPYC, Intel Xeon).", "RPBE single point on a slab in our DFT code, with a search for lower electronic states, 2 runs (120 to 145 atoms): 45 to 148 s each on 16 vCPUs (Intel Xeon).", "searches for saddles and their ends with a learned potential, and not DFT (145 atoms): 40 s on one shared H100.", "rev-vdW-DF2 force constants of an adsorbate by finite differences in our DFT code, 5 runs (145 atoms): 778 to 2,552 s each on 16 vCPUs (AMD EPYC, Intel Xeon)."]}